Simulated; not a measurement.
{"formula": "Ba2In2O5", "space_group": "Pmm2", "property": "surface energy and band edges", "of": {"face": "(0 1 1)", "terminations": ["InO, with O at 0.90 Å beneath it as cut", "O, with Ba at 0.24 Å beneath it as cut"]}, "method": {"name": "r²SCAN on a slab", "program": "dft"}, "notes": ["The cut breaks 17.7 Ba–O (2.64 to 3.16 Å) and 5.0 In–O (2.13 to 2.36 Å) bonds per nm², for the two new faces together.", "The slab's two sides differ, so its energy and stress are their means, and any pair of numbers is in the order of the terminations.", "The slab is bare and stoichiometric. A learned potential (PET-OMat) chose its cut.", "The remaining notes are on the crystal's structure and ground state.", "The gap of an oxide of Zn, Cd, In or tetravalent Sn in r²SCAN is often half the real one."], "caution": "Some of these results are doubtful; see the notes after them.", "structure": {"cell": {"a": 4.12, "b": 8.627, "c": 4.253}, "sites": [["Ba", "2g", 0, 0.2176, 0], ["In", "1c", 0.5, 0, 0.4905], ["In", "1d", 0.5, 0.5, 0.5727], ["O", "1a", 0, 0, 0.5058], ["O", "1b", 0, 0.5, 0.7631], ["O", "1c", 0.5, 0, 0.9905], ["O", "2h", 0.5, 0.2723, 0.4477]], "relaxed_in": "r²SCAN", "starting_structure": "a calculated one from the Alexandria database", "slab": {"atoms": 45, "thickness_A": 19.1, "surface_cell": {"a": 4.12, "b": 9.62, "gamma": 90.0}}}, "values": {"mean_surface_energy_J_per_m2": null, "ionisation_energy_eV": null, "electron_affinity_eV": null}, "ground_state": {"method": "r²SCAN", "program": "dft", "energy_above_hull_meV_per_atom": 60, "magnetic_order": "none"}, "notes_on_the_results": {"notes": ["As cut, the slab has an electric field inside, from a polar cut or from charge that passes between its sides, and it wasn't relaxed. Another termination of this face needn't have one. Such a field tilts a slab's levels, and makes its energy depend on its thickness. So its figures are unreliable, and none is given as a value.", "The remaining notes are on the crystal's structure and ground state.", "Another structure of this formula, one from the Materials Project in space group Ima2, lies 59 meV per atom below the crystal."], "on_the_method": {"known_error": "None applies, since it gives no value."}}, "run_times": {"this_property": ["The learned potential PET-OMat, first guess at the structure, which DFT may not use (9 atoms): 7 s on 4 vCPUs (AMD EPYC).", "The learned potential PET-OMat, screening and relaxations of candidate slabs, 6 runs (at most 128 atoms): from 28 s (1 face) to 5.8 min (12 faces) on 16 vCPUs, summing to 12 min.", "r²SCAN single point, 30 runs: from 19 s (9 atoms, 1,404 k-points) to 9.4 min (90 atoms, 42 k-points, cell with vacuum) on 16 vCPUs, summing to 69 min.", "r²SCAN single point, 12 runs: from 14 s (9 atoms, 90 k-points) to 70 s (36 atoms, 15 k-points, cell with vacuum) on 4 vCPUs (Intel Xeon), summing to 6.5 min.", "r²SCAN relaxation in a fixed cell, 10 runs (cell with vacuum): from 21 s (36 atoms, 8 k-points, 9 steps) to 10 min (90 atoms, 20 k-points, 11 steps) on 16 vCPUs, summing to 22 min.", "r²SCAN single point with band energies, 2 runs (28 k-points, bands at 26 k-points, cell with vacuum): 2.0 min (45 atoms) and 2.7 min (54 atoms) on 16 vCPUs (Intel Xeon).", "r²SCAN single point with band energies, 2 runs (9 atoms, bands at 1 k-point): 12 s (75 k-points) and 18 s (120 k-points) on 4 vCPUs (Intel Xeon).", "HSE06 single point with band energies (9 atoms, 120 k-points, bands at 1 k-point): 27 s on 16 vCPUs (Intel Xeon).", "HSE06 single point, 3 runs (cell with vacuum): from 30 s (27 atoms, 8 k-points) to 1.9 min (36 atoms, 15 k-points) on 16 vCPUs, summing to 4.1 min.", "Together these used 30 vCPU-hours.", "These runs were for 10 cuts of its faces together."]}}